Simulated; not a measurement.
{"formula": "C10H14Cl6S2Sb2", "space_group": "P2_1/c", "property": "Mössbauer parameters", "of": {"nucleus": "121Sb"}, "method": {"name": "r²SCAN+rVV10", "program": "dft", "known_error": "In our tests its isomer shifts missed 16 measured ones by 0.5 mm/s on average, and its quadrupole couplings missed 83 measured ones of various elements, three of them Sb's, by 10% in the median."}, "notes": ["The parameters are for atoms at rest. Velocities are for the γ ray of 37.13 keV. The coupling is eQVzz, for the ground level's tabulated quadrupole moment Q of −543 mb (Stone, IAEA, INDC(NDS)-0833, 2021).", "The isomer shift is against InSb, from the density at the nucleus by a straight line that is fitted to the measured shifts of 16 sites. In our tests that line put InSb itself at +0.47 mm/s, and not at zero. How well it ranks similar crystals hasn't been tested.", "Spin–orbit coupling is left out, which can move the gradients at and beside Sb. In our tests it moved some heavy elements' by next to nothing, and Bi's in Bi₂Se₃ by over half.", "The remaining notes are on the crystal's structure and ground state.", "In a crystal of molecules, the gap in r²SCAN+rVV10 was typically 35 to 45% narrower than by G₀W₀ in our tests."], "values": {"sites": {"Sb": {"isomer_shift_mm_per_s": -7.06, "quadrupole_coupling_mm_per_s": 8.04, "Vzz_1e21_V_per_m2": -18.3, "asymmetry": 0.49, "Vzz_axis": "at 52° to its shortest bond (to Cl)"}}}, "structure": {"cell": {"a": 7.316, "b": 9.152, "c": 14.503, "beta": 100.71}, "sites": [["Sb", "4e", 0.1058, 0.1951, 0.4392], ["C", "4e", 0.0145, 0.0336, 0.0943], ["C", "4e", 0.1548, 0.5503, 0.4672], ["C", "4e", 0.1724, 0.5173, 0.5626], ["C", "4e", 0.3445, 0.6305, 0.7143], ["C", "4e", 0.3547, 0.537, 0.6287], ["H", "4e", 0.0231, 0.0607, 0.1678], ["H", "4e", 0.2745, 0.5915, 0.4408], ["H", "4e", 0.2436, 0.5879, 0.7541], ["H", "4e", 0.3785, 0.6511, 0.1249], ["H", "4e", 0.4078, 0.0701, 0.1551], ["H", "4e", 0.4572, 0.583, 0.5908], ["H", "4e", 0.4792, 0.6333, 0.7614], ["S", "4e", 0.2717, 0.6803, 0.1893], ["Cl", "4e", 0.0905, 0.5639, 0.9033], ["Cl", "4e", 0.21, 0.2472, 0.7958], ["Cl", "4e", 0.4243, 0.1764, 0.5291]], "relaxed_in": "r²SCAN+rVV10", "starting_structure": "a measured one from the Crystallography Open Database"}, "ground_state": {"method": "r²SCAN+rVV10", "program": "dft", "energy_above_hull_meV_per_atom": 60, "magnetic_order": "none"}, "notes_on_the_results": {"notes": ["By Löwdin's projections, Sb's valence shell holds 1.88 s and 2.05 p electrons, of which the p orbital along the axis of Vzz holds 0.78 electrons, and the two across it 0.63 each on average. These counts move charge from anions to cations, so they compare only between sites with like neighbours, and to about 0.03 electron. In our tests an imbalance of under 0.2 electron followed the gradient poorly. In a few test crystals an s electron was worth about −19 mm/s of shift, and a p electron +1."]}, "run_times": {"this_property": ["r²SCAN+rVV10 single point with electric field gradients (68 atoms, 40 k-points): 29 s on 16 vCPUs (Intel Xeon).", "r²SCAN+rVV10 single point (68 atoms, 40 k-points): 63 s on 16 vCPUs (Intel Xeon).", "Together these used 25 vCPU-minutes."]}}